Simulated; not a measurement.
{"formula": "TiTaMnFe", "space_group": "F-43m", "property": "Bader charges", "method": {"name": "r²SCAN, with Bader's analysis of the density", "program": "our DFT code", "known_error": "In our tests on over 100 crystals, our DFT code's and VASP's mean charges of an element differed by 0.01 e in the median, and by about 0.3 e at most, in perchlorates, where our DFT code's match a calculation with all the electrons."}, "notes": ["A Bader charge is not an oxidation state: in a salt it's usually smaller, and in an alloy it also counts how the atoms share the space.", "Our own script averages the atoms' charges, and gives any maximum of the density on a bond between two like atoms of a non-metal or metalloid to those atoms.", "Electrons between the atoms, as in an electride, count as an atom's unless the density has a maximum there.", "The values leave out spin–orbit coupling.", "The remaining notes are on the crystal's structure and ground state.", "r²SCAN puts the magnetic metals Cr, Fe and Co too low in energy beside many of their compounds, so one that has been made can seem unstable, most of all where that element is among its competing phases."], "values": {"mean_charges_e": {"Ti": 1.35, "Ta": 0.67, "Mn": -0.83, "Fe": -1.18}, "mean_basin_volumes_Å3": {"Ti": 9.3, "Ta": 14.9, "Mn": 14.4, "Fe": 15.2}}, "structure": {"cell": {"a": 5.989}, "sites": [["Ti", "4a", 0, 0, 0], ["Ta", "4b", 0.5, 0.5, 0.5], ["Mn", "4c", 0.25, 0.25, 0.25], ["Fe", "4d", 0.75, 0.75, 0.75]], "relaxed_in": "r²SCAN", "starting_structure": "a calculated one from the Alexandria database"}, "ground_state": {"method": "r²SCAN", "program": "our DFT code", "energy_above_hull_meV_per_atom": 21, "magnetic_order": "none"}, "run_times": {"this_property": ["Our DFT code, r²SCAN single point with Bader charges (4 atoms, 16×16×16 k-mesh): 15 s on 4 vCPUs (AMD EPYC)."]}}